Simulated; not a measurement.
{"formula": "C16H15FN4O", "space_group": "P-1", "property": "effective masses", "method": {"name": "r²SCAN+rVV10 without spin–orbit coupling or phonons, as the bare bands' conductivity masses, averaged over each edge's carriers at 300 K", "program": "The DFT code and BoltzTraP2 26.3.1", "known_error": "We have no test on crystals of molecules or on bands as narrow as its electrons', whose masses depend strongly on the functional, and whose real carriers often hop as small polarons."}, "notes": ["A carrier's mass is the harmonic mean over directions.", "The distance to the next band is the least at one k-point, among the states within 0.1 eV of the edge.", "Values are capped at 50 mₑ. A heavier mass is only rough, and the interpolation's noise can make it far too light.", "Coordinates of k are in the reciprocal axes of the conventional cell.", "The remaining notes are on the crystal's structure and ground state.", "In a crystal of molecules, the gap in r²SCAN+rVV10 was typically 35 to 45% narrower than by G₀W₀ in our tests."], "values": {"electron_mass_mₑ": 5.2, "electron_masses_by_direction_mₑ": {"at 4° from [1−10]": 2.2, "at 11° from the normal to the ab plane": 12, "at 12° from [110]": 35}, "electron_density_of_states_mass_mₑ": 5.6, "effective_density_of_conduction_states_at_300_K_per_cm3": 3.3e+20, "conduction_bottom_at": "zone-boundary point k = (0, 0.5, −0.5)", "distance_to_the_next_conduction_band_eV": 0.07, "hole_mass_mₑ": 2.9, "hole_masses_by_direction_mₑ": {"along [01−1]": 1.1, "at 2° from a": 15, "at 18° from [011]": "over 50"}, "hole_density_of_states_mass_mₑ": 7.0, "effective_density_of_valence_states_at_300_K_per_cm3": 4.7e+20, "valence_top_at": "zone-boundary point k = (0.5, 0, 0)", "distance_to_the_next_valence_band_eV": 0.15}, "structure": {"cell": {"a": 8.125, "b": 8.979, "c": 9.356, "alpha": 92.74, "beta": 80.17, "gamma": 76.78}, "sites": [["C", "2i", 0.0219, 0.3081, 0.399], ["C", "2i", 0.0305, 0.4398, 0.7552], ["C", "2i", 0.0447, 0.7892, 0.9472], ["C", "2i", 0.058, 0.1722, 0.4669], ["C", "2i", 0.0561, 0.7502, 0.0887], ["C", "2i", 0.1546, 0.6184, 0.6105], ["C", "2i", 0.1505, 0.8745, 0.8759], ["C", "2i", 0.1563, 0.3732, 0.3359], ["C", "2i", 0.1761, 0.7981, 0.159], ["C", "2i", 0.2257, 0.0994, 0.4725], ["C", "2i", 0.266, 0.9218, 0.9492], ["C", "2i", 0.2807, 0.8858, 0.0894], ["C", "2i", 0.3264, 0.2993, 0.3449], ["C", "2i", 0.3498, 0.4081, 0.6995], ["C", "2i", 0.3598, 0.1644, 0.411], ["C", "2i", 0.4061, 0.4519, 0.8401], ["H", "2i", 0.0489, 0.8739, 0.4862], ["H", "2i", 0.0513, 0.2449, 0.1058], ["H", "2i", 0.1409, 0.9065, 0.767], ["H", "2i", 0.1698, 0.3258, 0.8951], ["H", "2i", 0.186, 0.769, 0.2686], ["H", "2i", 0.2535, -0.0074, 0.5231], ["H", "2i", 0.2932, 0.4444, 0.0571], ["H", "2i", 0.3578, 0.2849, 0.6883], ["H", "2i", 0.3685, 0.9301, 0.1448], ["H", "2i", 0.3628, 0.5762, 0.8664], ["H", "2i", 0.4305, 0.3499, 0.2996], ["H", "2i", 0.4251, 0.2823, 0.9816], ["H", "2i", 0.4335, 0.4356, 0.606], ["H", "2i", 0.492, 0.1092, 0.4154], ["H", "2i", 0.453, 0.5774, 0.1808], ["O", "2i", 0.2806, 0.6642, 0.5566], ["N", "2i", 0.0647, 0.325, 0.8428], ["N", "2i", 0.1274, 0.5002, 0.2604], ["N", "2i", 0.1729, 0.4891, 0.6897], ["N", "2i", 0.3356, 0.3744, 0.9626], ["F", "2i", 0.3643, 0.0112, 0.883]], "relaxed_in": "r²SCAN+rVV10", "starting_structure": "a measured one from the Crystallography Open Database"}, "ground_state": {"method": "r²SCAN+rVV10", "program": "dft", "energy_above_hull_meV_per_atom": 205, "magnetic_order": "none"}, "notes_on_the_results": {"notes": ["Holes, whose edge lies at the zone-boundary point k = (0.5, 0, 0): 1.05 mₑ along [01−1], 15.0 at 2° from a and 190 at 18° from [011], with a harmonic mean of 2.93. Their density-of-states mass, with all bands and valleys, is 7.05 mₑ. At the edge's own wavevector, the next band lies 0.38 eV lower. Among the states within 0.1 eV of the edge, that vertical distance falls to about 0.15 eV.", "The remaining notes are on the crystal's structure and ground state.", "Its volume ends 7% smaller than in the measured structure from which it began. The calculation leaves out thermal and zero-point expansion."]}, "run_times": {"this_property": ["r²SCAN+rVV10 single point with band energies, 5 runs (74 atoms, 18 k-points): from 13 s (bands at 50 k-points) to 43 s (bands at 320 k-points) on 16 vCPUs (AMD EPYC), summing to 2.6 min.", "BoltzTraP2, band interpolation and Boltzmann transport (74 atoms, 4 bands, 586 irreducible k-points): 5 s on 4 vCPUs (AMD EPYC).", "Together these used 42 vCPU-minutes."]}}